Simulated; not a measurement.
{"formula": "CdReO4I", "space_group": "C2/m", "property": "orbital make-up of the electronic states", "method": {"name": "r²SCAN, with Löwdin's projections of the states", "program": "our DFT code", "known_error": "In our tests on 61 crystals, our DFT code and VASP agreed within 0.05 eV on a centre and 1 point on a share nine times in ten, but another choice of orbitals often changes a share by 10 to 60% of itself, and typically moves a centre by 0.1 eV, or by 0.3 for an early metal's d and 0.7 for a metal's p."}, "notes": ["Our DFT code projects the states on free atoms' orbitals, made orthogonal by Löwdin's method, and our own script averages over energy, so counts and shares are approximate.", "A shell's centre is the mean energy of the middle 80% of its filled states, over all its element's atoms, and its marks are the means around their 10% and 90% points. Its count includes its share of the bonds, so a formally empty shell has one too.", "What a shell has below the lowest energy that is counted, as in the 2s bands of N, O and F, is left out, so its count can be short.", "In our tests against measurement (in arXiv:1505.05245 and arXiv:2007.11150), r²SCAN put the d states of Zn and Cd 1.6 to 3.2 eV too high.", "Energies are from the valence-band top, and states are counted down to −12 eV, or −17 for Cd 4d. A shell may have gaps between its marks, so its centre is a mean and needn't be a level. Weight in a distant band can pull a mark far out, and the centre too.", "The shares of the highest filled and the lowest empty state are means over any states that are degenerate with them. Those within 0.3 eV can differ, since a flatter band nearby can outweigh that state.", "The rest of the states lies in shells that aren't named, such as most elements' outer s, or in no orbital, as between the atoms. Most metals' empty p shells aren't projected on, so their neighbours' counts and shares take in part of that weight.", "These states are calculated without spin–orbit coupling, which would split I 5p and Re 5d.", "The remaining notes are on the crystal's structure and ground state.", "The gap of an oxide of Zn, Cd, In or tetravalent Sn in r²SCAN is often half the real one."], "structure": {"cell": {"a": 9.946, "b": 7.399, "c": 10.167, "beta": 119.45}, "sites": [["Cd", "4i", 0.1718, 0, 0.2057], ["Re", "4i", 0.3703, 0, 0.655], ["O", "4i", 0.243, 0, 0.4627], ["O", "4i", 0.4419, 0, 0.3135], ["O", "8j", 0.1628, 0.3109, 0.2659], ["I", "4i", 0.1549, 0, 0.9191]], "relaxed_in": "r²SCAN", "starting_structure": "a calculated one from the Alexandria database"}, "values": {"filled_shells": {"Cd 4d": {"electrons_per_atom": 10.0, "centre_eV": -7.78, "lower_mark_eV": -8.2, "upper_mark_eV": -6.5}, "Re 5d": {"electrons_per_atom": 3.9, "centre_eV": -6.29, "lower_mark_eV": -7.4, "upper_mark_eV": -5.7}, "O 2p": {"electrons_per_atom": 4.8, "centre_eV": -4.22, "lower_mark_eV": -6.9, "upper_mark_eV": -2.6}, "I 5p": {"electrons_per_atom": 5.5, "centre_eV": -1.23, "lower_mark_eV": -2.9, "upper_mark_eV": -0.3}}, "shares_within_0.3_eV_of_the_valence_band_top_percent": {"I 5p": 96, "O 2p": 1, "the rest": 1}, "shares_within_0.3_eV_of_the_conduction_band_bottom_percent": {"Re 5d": 48, "O 2p": 44, "I 5p": 1, "the rest": 7}, "shares_of_the_highest_filled_state_percent": {"I 5p": 99, "the rest": 1}, "shares_of_the_lowest_empty_state_percent": {"Re 5d": 47, "O 2p": 39, "I 5p": 2, "the rest": 12}}, "ground_state": {"method": "r²SCAN", "program": "our DFT code", "energy_above_hull_meV_per_atom": 14, "magnetic_order": "none"}, "run_times": {"this_property": ["Our DFT code, r²SCAN single point with density of states (14 atoms, 5×5×5 k-mesh, 10×10×10 k-mesh for the density of states): 1.7 min on 16 vCPUs (Intel Xeon)."]}}